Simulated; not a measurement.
{"formula": "In15Bi", "space_group": "P-6m2", "property": "plasma frequency and Fermi velocity", "method": {"name": "r²SCAN", "program": "The DFT code and BoltzTraP2 26.3.1", "known_error": "In our tests on 28 metals, its plasma frequencies missed the measured ones by 13% in the median and were mostly too high, most of all in the magnets Fe and FeSn, at 1.7 and 2.6 times the measured."}, "notes": ["BoltzTraP2 interpolated the bands from 5220 irreducible k-points. The sums over the Fermi surface are at 300 K, without spin–orbit coupling. The plasma frequency is Drude's, unscreened. All electrons are taken to have one mean free path λ, which isn't calculated. Correlations that make electrons heavier are left out."], "structure": {"cell": {"a": 6.704, "c": 11.076}, "sites": [["In", "1a", 0, 0, 0], ["In", "2h", "1/3", "2/3", 0.2489], ["In", "3j", 0.4989, 0.5011, 0], ["In", "3k", 0.4999, 0.5001, 0.5], ["In", "6n", 0.8324, 0.1676, 0.2466], ["Bi", "1b", 0, 0, 0.5]], "relaxed_in": "r²SCAN", "starting_structure": "a calculated one, made by putting other elements into a structure from the Materials Project or the Crystallography Open Database and relaxing it with the learned potential PET-OMat"}, "values": {"plasma_frequency_eV": 6.96, "rms_fermi_velocity_1e5_m_per_s": 10.3, "resistivity_times_mean_free_path_1e-16_ohm_m2": 11.3, "lowest_plasma_frequency_eV": 6.8, "highest_plasma_frequency_eV": 7.29, "resistivity_times_mean_free_path_along_best_axis_1e-16_ohm_m2": 10.5, "resistivity_times_mean_free_path_along_worst_axis_1e-16_ohm_m2": 11.8}, "ground_state": {"method": "r²SCAN", "program": "dft", "energy_above_hull_meV_per_atom": 55, "magnetic_order": "none"}, "notes_on_the_results": {"notes": ["The plasma frequency is 6.80 eV in the ab plane and 7.29 along c, with a root mean square of 6.96. On their own k-mesh, these sums have 0.47 states per eV and atom at the Fermi level.", "The resistivity times λ is 11.8 × 10⁻¹⁶ Ω m² in the ab plane and 10.5 along c, with a harmonic mean of 11.3."]}, "run_times": {"this_property": ["r²SCAN single point with band energies, 17 runs (16 atoms, 144 k-points): from 13 s (bands at 24 k-points) to 2.9 min (bands at 1,305 k-points) on 16 vCPUs, summing to 29 min.", "BoltzTraP2, band interpolation and Boltzmann transport, 6 runs (16 atoms): from 9 s (9 bands, 24 irreducible k-points) to 49 s (10 bands, 1,911 irreducible k-points) on 4 vCPUs (AMD EPYC), summing to 2.0 min.", "BoltzTraP2, band interpolation and Boltzmann transport (16 atoms, 10 bands, 5,220 irreducible k-points): 2.9 min on 32 vCPUs (AMD EPYC).", "Together these used 9.3 vCPU-hours."]}}